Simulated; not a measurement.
{"step": "a step that forms C158–H252, which the search gave in place of Si–H → bare Si + H in a nearby bond, in a cell of charge +1", "site": "a dangling bond on Si, backed by two C and one N", "place": "0.6 Å into the 4H-SiC from interface 1, 4H-SiC(11-20) under nitrided SiO₂", "stack": "nitrided SiO₂ on 4H-SiC(11-20)", "model": "The clean cell has 251 atoms and is 10.7 × 10.1 Å in the plane. It repeats 15 Å of 4H-SiC and 12 Å of amorphous SiO₂, with no vacuum. In the plane the 4H-SiC has r²SCAN's lattice constant (a = 3.078 Å). The film is one small, fully bonded network of about 2.3 g/cm³, which stands in for the glass. Each face has seven Si–O and one C–Si bonds to the film, with six threefold N atoms in place of C. The cell is one of 48 networks that were annealed by switching bonds under a model of springs, with four H atoms on chosen sorts of site. The learned potential PET-MAD relaxed the lowest, and r²SCAN chose among eight for a low energy, a clean gap, a small field in the channel and a usual density. The cell was aged until 47 anneals and pushes with PET-MAD proposed nothing that r²SCAN put 0.01 eV lower. r²SCAN then relaxed its atoms and its period. A real interface has many local structures, and this is only one.", "method": "Plane-wave PAW DFT in our DFT code, with waves that fade out about a cutoff of 510 eV and end at 561, the one k-point (¼, ¼, ¼) and 0.01 eV of Gaussian smearing. A model of springs sketched routes for this step, with its possible partners and the sides from which they meet. PET-MAD and another learned potential followed those, and proposed 5 routes. The meta-GGA r²SCAN took a single point at each one's top, and relaxed the ends of each, with all atoms free in a fixed lattice. It ran a climbing-image nudged elastic band of five inner images on 2 of them, and the one with about the lowest top is given, with a preference for the named bonds and for low ends. The screened hybrid HSE06 then relaxed that route's ends and band again. The values in the double range-separated hybrid HISS are single points on HSE06's structures. A charge's periodic images are removed by this study's own solution of Komsa and Pasquarello's model for layered dielectrics. A band edge is the bulk's in the same functional, lined up by the potential in its layer. Every functional's start, top and end were solved with a search for lower electronic states. This is one step at one site of one model, and another mechanism can be lower. The energies have no vibrations, tunnelling or temperature.", "known_errors": "Against 10 measured activation energies of H₂'s reaction with dangling bonds and of the H's loss, with zero-point terms, HSE06 was 0.35 eV off on average (16% of their size). That missed our marks, but beat predicting no change between like cases. The others' mean misses were: HISS 0.36 eV (17%), r²SCAN 0.39 eV (18%). At the Si and Ge of a channel, its barriers counted from H₂ in the gas were on average 0.33 eV too low (21%), and its energies to free an H atom 0.48 eV too high (18%). Some of the measured barriers count from H₂ dissolved in the oxide, which could move that first error by 0.1 eV (6%) either way. Those are all in Si, SiGe, SiC or SiO₂, and no other material's, passivant's or step's energy was checked. In 162 cases drawn at random, a wider search from another seed found a top over 0.1 eV lower in r²SCAN for 11, by up to 1.05 eV (65% of its barrier). In 124 cases, VASP's r²SCAN barrier on the same structures differed by 0.01 eV on average (0.9%).", "notes": ["The path was begun for the named step, so a more direct one between these ends can be much lower.", "In HSE06 the step between the relaxed ends differs from its name, as Si157–H252 is bonded at both ends.", "In r²SCAN the end lies under 0.03 eV below the top, and so is hardly a minimum.", "The two paths differ in whether Si157–H252 and Si139–H252 change, so some of the functionals' spread may come from that.", "HSE06's end relaxed to another structure than r²SCAN's, with an atom over 0.7 Å away, so their reaction energies and the barriers from there can't be compared.", "In HSE06, HISS and r²SCAN the start has a hole in the stack's own bands, or on atoms further from the site. Its energy then may depend on this thin cell, so no barrier or reaction energy uses it."], "conventions": "The reaction energy is the end's less the start's. Each is this route's own local minimum, with the reactants or the products side by side, and their lowest form can lie well under it. Atoms keep their numbers in the clean stack, but for added ones and the site's own H, which follow those, and z runs across the layers. Each near atom is given in one periodic image, so a bond may cross the cell's edge. An IAO charge is an atom's charge in our DFT code's intrinsic atomic orbitals. This thin cell's gap is wider than the bulk's, so it can hold a carrier on atoms that it would leave in a thick layer.", "bonds_in_HSE06": {"formed": ["C158–H252"]}, "reverse_barrier_eV": {"HSE06": 0.17, "HISS": 0.22, "r²SCAN": 0.01}, "eV over the neutral passivated site alone and a hole at the valence edge of 4H-SiC": {"top": {"HSE06": 2.15, "HISS": 2.03, "r²SCAN": 2.79}, "end": {"HSE06": 1.99, "HISS": 1.81, "r²SCAN": 2.78}}, "agreement_of_the_functionals": "The hybrids' path and the others' join different structures, so their values can't be compared.", "paths": {"HSE06": {"distance_along_it_angstrom": [0.0, 0.4, 0.79, 1.22, 1.66, 1.91, 2.1], "uncorrected_energy_eV": [0.0, 0.12, 0.59, 1.37, 1.75, 1.61, 1.58], "lengths_angstrom": {"Si139–C158": [1.89, 1.87, 1.85, 1.95, 2.0, 2.02, 2.0], "Si139–H252": [4.38, 4.23, 3.97, 3.67, 3.29, 3.12, 3.08], "Si157–H252": [1.48, 1.47, 1.46, 1.53, 1.59, 1.72, 1.84], "C158–H252": [2.77, 2.58, 2.29, 1.87, 1.39, 1.18, 1.13]}}, "r²SCAN": {"distance_along_it_angstrom": [0.0, 0.73, 1.68, 2.37, 3.21, 3.99, 4.19], "uncorrected_energy_eV": [0.0, 0.53, 2.03, 1.92, 2.19, 2.34, 2.34], "lengths_angstrom": {"Si139–C158": [1.9, 1.85, 2.02, 1.92, 1.91, 2.05, 2.16], "Si139–H252": [4.39, 4.0, 3.24, 2.8, 2.42, 1.91, 1.79], "Si157–H252": [1.48, 1.46, 1.62, 1.74, 1.77, 1.88, 1.96], "C158–H252": [2.78, 2.32, 1.31, 1.14, 1.11, 1.11, 1.11]}}}, "hydrogen's_vibrations_in_r²SCAN": {"moving_atoms_with_all_others_held": ["H252"], "harmonic_modes_per_cm": {"start": [766, 793, 2210], "top": [594, 899, 2709], "end": [676, 1014, 2665]}, "note": "The top's unstable mode needs atoms that are held here, so it isn't among these, and the top's zero-point term keeps a mode too many.", "zero_point_energy_to_add_eV": {"barrier": {"H": 0.027, "D": 0.019}, "reverse_barrier": {"H": -0.01, "D": -0.007}, "reaction_energy": {"H": 0.036, "D": 0.026}}}, "rates": {"about": "Estimates as (kT/h) exp(−barrier/kT), with any zero-point term above, and with no entropy or tunnelling. They are for atoms that already lie as at that end, so the supply of a reactant isn't in them. A barrier under 0.15 eV has none, nor has a path with no top between its ends, or an end that is held or that lies over a dip. The isotope ratio is from the harmonic partition functions of the modes above. An error of 0.1 eV is a factor of 18 at 125 °C, and of 6 at 400 °C.", "reverse at 125 °C": {"log10_per_second": {"HSE06": 10.9, "HISS": 10.3}, "rate_over_that_with_D_for_every_moving_H": 1.0}, "reverse at 400 °C": {"log10_per_second": {"HSE06": 11.9, "HISS": 11.6}, "rate_over_that_with_D_for_every_moving_H": 1.0}}, "electrons_in_HSE06": {"gap of 4H-SiC, eV": 3.13, "start": {"iao_charges": {"H252": -0.11, "Si157": 1.04, "Si139": 1.04, "C158": -1.12}, "hirshfeld_spins": {"C68": 0.02, "C82": 0.02, "C88": 0.02, "C94": 0.02}}, "top": {"iao_charges": {"H252": 0.18, "Si157": 1.04, "Si139": 1.05, "C158": -1.05}, "hirshfeld_spins": {"Si157": 0.38, "C158": 0.19, "H252": 0.11, "Si139": 0.06}, "localised orbitals over the valence edge of 4H-SiC": [{"eV": -0.36, "spin": "up", "filling": 1.0, "largest_shares": {"Si157": 0.16, "H252": 0.15, "C158": 0.14, "C144": 0.05}}, {"eV": 1.54, "spin": "down", "filling": 0.0, "largest_shares": {"Si157": 0.24, "H252": 0.22, "C158": 0.17, "Si139": 0.07}}]}, "end": {"iao_charges": {"H252": 0.27, "Si157": 0.95, "Si139": 1.08, "C158": -1.09}, "hirshfeld_spins": {"Si157": 0.56}, "localised orbitals over the valence edge of 4H-SiC": [{"eV": -0.3, "spin": "up", "filling": 1.0, "largest_shares": {"Si157": 0.33, "C144": 0.08, "H252": 0.08, "N148": 0.07}}, {"eV": 2.16, "spin": "down", "filling": 0.0, "largest_shares": {"Si157": 0.42, "H252": 0.13, "C158": 0.07}}]}}, "ends_in_HSE06": {"start": [{"atom": "H252", "bonds_angstrom": {"Si157": 1.477}}, {"atom": "Si157", "bonds_angstrom": {"H252": 1.477, "N148": 1.767, "C144": 1.898, "C158": 1.902}, "bond_angles_degrees": [102.3, 108.1, 109.7, 110.0, 111.0, 115.5]}, {"atom": "Si139", "bonds_angstrom": {"C130": 1.869, "C126": 1.885, "C140": 1.887, "C158": 1.894}, "bond_angles_degrees": [107.3, 109.1, 109.9, 109.9, 110.0, 110.5]}, {"atom": "C158", "bonds_angstrom": {"Si174": 1.885, "Si139": 1.894, "Si151": 1.896, "Si157": 1.902}, "bond_angles_degrees": [103.5, 104.9, 108.8, 110.2, 111.8, 116.6]}], "end": [{"atom": "H252", "bonds_angstrom": {"C158": 1.135, "Si157": 1.839}, "bond_angles_degrees": [88.2]}, {"atom": "Si157", "bonds_angstrom": {"N148": 1.718, "C144": 1.836, "H252": 1.839}, "bond_angles_degrees": [109.9, 121.9, 123.8]}, {"atom": "Si139", "bonds_angstrom": {"C130": 1.847, "C126": 1.862, "C140": 1.881, "C158": 1.999}, "bond_angles_degrees": [105.2, 107.8, 110.0, 110.7, 111.0, 111.9]}, {"atom": "C158", "bonds_angstrom": {"H252": 1.135, "Si151": 1.941, "Si174": 1.945, "Si139": 1.999}, "bond_angles_degrees": [84.9, 91.8, 101.6, 103.5, 114.3, 158.8]}]}, "near_atoms_in_HSE06_angstrom": {"start": {"H252": [-0.16, -1.44, 0.28], "C158": [0.42, 0.96, -0.97], "Si157": [0.42, -0.94, -0.98], "Si174": [1.41, 1.8, 0.4], "Si151": [-1.33, 1.67, -1.05], "O243": [-2.12, 1.23, 0.28], "O194": [0.97, 1.36, 1.89], "N148": [1.99, -1.71, -1.2], "C144": [-0.56, -1.58, -2.48], "Si139": [1.27, 1.57, -2.55], "O214": [3.0, 1.45, 0.2], "O246": [1.07, 3.4, 0.22], "O228": [-2.18, -2.3, 2.25], "N152": [-1.24, 3.43, -1.26], "C130": [3.01, 0.91, -2.54], "Si129": [2.97, -0.99, -2.5], "Si147": [2.02, -3.46, -0.94], "C126": [0.35, 0.93, -4.07], "Si125": [0.34, -0.96, -4.05], "Si159": [0.36, 4.11, -1.09], "O198": [-2.23, -3.67, 0.07], "Si143": [-0.5, -3.49, -2.5], "Si145": [3.97, 1.66, -1.11], "C140": [1.32, 3.46, -2.57], "Si113": [3.92, 1.56, -4.08], "Si107": [1.24, 1.57, -5.61]}, "top, those over 0.1 Å from the start": {"H252": [0.0, 0.0, 0.0], "Si157": [0.47, -1.0, -1.15]}, "end, those over 0.1 Å from the start": {"H252": [0.06, 0.35, -0.01], "C158": [0.38, 1.01, -0.88], "Si157": [0.43, -1.11, -1.07], "Si174": [1.47, 1.92, 0.45], "Si151": [-1.41, 1.73, -1.06]}}, "other_routes_in_r²SCAN": ["Its top lies 0.29 eV under the given one's, and in it Si157–H252 doesn't change as named."], "run_times": ["r²SCAN relaxation in our DFT code (251 atoms): 35 s on 16 vCPUs (AMD EPYC).", "r²SCAN single point with a search for lower states in our DFT code, 4 runs (251 atoms): 76 to 167 s each on 16 vCPUs (AMD EPYC, Intel Xeon).", "sketches of the reaction's routes from a model of springs: 3 s on 2 vCPUs (Intel Xeon).", "searches for saddles and their ends with a learned potential, and not DFT (251 atoms): 10 s on one shared H100.", "r²SCAN single point in our DFT code, 5 runs (251 atoms): 48 to 233 s each on 16 vCPUs (AMD EPYC, Intel Xeon, Intel Xeon 6975P-C, Intel Xeon Platinum 8259CL).", "r²SCAN relaxation of a reaction's end in our DFT code, 8 runs (251 atoms): 63 to 883 s each on 16 vCPUs (AMD EPYC, AMD EPYC 9755, Intel Xeon, Intel Xeon 6975P-C).", "search of the reaction's routes with the learned potential PET-MAD (251 atoms): 880 s on 16 vCPUs (Intel Xeon).", "r²SCAN elastic band in our DFT code, 2 runs (251 atoms): 3,230 to 3,685 s each on 16 vCPUs (Intel Xeon).", "HSE06 relaxation in our DFT code (251 atoms): 246 s on 16 vCPUs (AMD EPYC).", "HSE06 single point with a search for lower states in our DFT code (251 atoms): 25 s on one H200.", "HSE06 relaxation of a reaction's end in our DFT code (251 atoms): 436 s on 16 vCPUs (Intel Xeon).", "HSE06 relaxation of a reaction's end in our DFT code (251 atoms): 39 s on one H100.", "HSE06 elastic band in our DFT code (251 atoms): 7,747 s on 32 vCPUs (AMD EPYC 9755).", "HSE06 single point with a search for lower states in our DFT code, 3 runs (251 atoms): 951 to 1,553 s each on 16 vCPUs (Intel Xeon).", "HISS single point with a search for lower states in our DFT code, 3 runs (251 atoms): 838 to 2,218 s each on 16 vCPUs (AMD EPYC, AMD EPYC 9755, Intel Xeon).", "HISS single point with a search for lower states in our DFT code (251 atoms): 45 s on one H200.", "r²SCAN displacements of hydrogen in our DFT code, 3 runs (251 atoms): 290 to 573 s each on 16 vCPUs (AMD EPYC, Intel Xeon)."]}